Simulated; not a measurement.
{"formula": "Ag5As", "space_group": "Amm2", "property": "optical response and colour of a metal", "method": {"name": "r²SCAN", "program": "dft", "known_error": "In our tests on 21 metals, its reflectance near 633 nm missed the measured one by 4 percentage points in the median, but by 19 to 28 in copper, TiN and AuAl₂, and in an earlier test by 38 in VN."}, "notes": ["The spectrum is that of independent particles, without local fields or spin–orbit coupling. The free electrons' damping isn't calculated, but taken as 0.1 eV. The transitions between bands are smeared by 0.1 eV, and their lifetimes, which would smooth peaks and dips, are left out.", "A reflectance is a flat surface's at normal incidence, and the colour is that of its mirror reflection in daylight. They and ε are means over polarisations. The film is free-standing and has that mean ε, and the sunlight is AM1.5G. The sphere is far smaller than the wavelength, and a value for a range is a mean over photon energy. The dip is the lowest clear local minimum from 390 to 750 nm, and its place is only rough.", "r²SCAN puts the filled d bands of Ag too high, so any transitions from them begin too low, in a true metal by some tenths of an eV.", "The lowest plasmon is taken as the first energy at which ε₁ rises through zero with an ε₂ under 2, or under 5 if that zero is sharp."], "structure": {"cell": {"a": 4.764, "b": 2.914, "c": 15.28}, "sites": [["Ag", "2a", 0, 0, 0], ["Ag", "2a", 0, 0, 0.3337], ["Ag", "2a", 0, 0, 0.6648], ["Ag", "2b", 0.5, 0, 0.1067], ["Ag", "2b", 0.5, 0, 0.4429], ["As", "2b", 0.5, 0, 0.7729]], "relaxed_in": "r²SCAN", "starting_structure": "a calculated one from the Alexandria database"}, "values": {"unscreened_plasma_energy_of_free_electrons_eV": 5.76, "least_unscreened_plasma_energy_over_polarisations_eV": 5.25, "polarisation_of_plasmon_and_onset": "along b", "lowest_plasmon_eV": null, "interband_onset_eV": null, "reflectance_percent": {"450 nm": 64, "550 nm": 72, "633 nm": 73, "650 nm": 72}, "permittivity_at_633_nm": {"ε1": -16, "ε2": 20}, "dip_in_reflectance": {"wavelength_nm": 720, "reflectance_percent": 69}, "interband_ε2": {"0.5 eV": 44, "0.75 eV": 40, "1 eV": 54, "1.25 eV": 41, "1.5 eV": 27, "2 eV": 19, "3 eV": 7.2, "5 eV": 4.7}, "plasmonic_quality_−ε1/ε2_at_633_nm": 0.82, "colour_CIELAB": {"L*": 88, "a*": -1, "b*": 6, "C*": 6}, "sunlight_absorbed_by_an_opaque_piece_percent": 29, "daylight_through_a_10_nm_film_percent": 26, "width_of_hyperbolic_range_eV": 0.0, "absorption_of_a_small_sphere_in_water_um2_per_um3": {"400 to 700 nm": 18, "700 to 1350 nm": 3.7}, "mean_interband_ε2_from_800_to_2500_nm": 42}, "ground_state": {"method": "r²SCAN", "program": "dft", "energy_above_hull_meV_per_atom": 86, "magnetic_order": "none"}, "notes_on_the_results": {"notes": ["The free electrons' plasma energy is 5.76 eV (5.6 along a, 6.4 along b and 5.2 along c). The plasmon is given for light polarised along b, where the crystal conducts best. That polarisation's ε₁ first rises through zero at 7.78 eV, but with an ε₂ of 2.4 that is too damped to count as a plasmon. With such a loss a zero counts only if its width is under a fifth of its energy, and this one's width is 7.42 eV. That polarisation has no plasmon up to 22 eV.", "Up to 8 eV, the mean ε₂ of the transitions between bands has a local peak of 57 at 1.0 eV. For light polarised along b, the ε₂ of the transitions between bands is already over 1 at 0.3 eV, the lowest energy that is looked at, so no onset is given.", "At 633 nm, by axis, ε is −20 + 18i along a, −24 + 18i along b and −5.7 + 25i along c. Depending on the polarisation, it reflects 77% along a, 80% along b and 62% along c, a contrast of 18 points.", "The absorption of a small sphere of it in water has no strong, clear peak between 0.5 and 5 eV, but rises to 96 μm² per μm³ by 5 eV. The sphere's plasmon needs ε₁ near −3.5 and a small ε₂.", "From 7.78 eV to 8 eV, the highest that is looked at, ε₁ is negative for one polarisation and positive for another, and that is the widest of several such stretches. But to count as hyperbolic it has to be larger in size than ε₂ in both, and no such range is 0.05 eV wide. Within that stretch it comes nearest at 7.99 eV, where ε is −0.28 + 2.6i along a, 0.07 + 2.5i along b and −0.30 + 2.3i along c."]}, "run_times": {"this_property": ["r²SCAN single point with independent-particle optics (6 atoms, 560 k-points, 280-point k-mesh for the optics, 88 bands, k·p interpolation between the k-points): 67 s on 4 vCPUs (AMD EPYC)."]}}